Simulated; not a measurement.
{"formula": "ZnInGaO4", "space_group": "R3m", "property": "a dopant's or impurity's charge states, levels and formation energy", "of": {"defect": "Mg on In's site"}, "series": ["Guests on In's site in ZnInGaO4 (R3m)", "Mg on In's site in different crystals"], "results": {"r²SCAN": {"method": {"name": "r²SCAN supercell at one k-point, searched from several starting structures in PBEsol, corrected for its size, and set against HSE06's band edges, with the energies of the states that are stable or nearly so from a larger supercell of 175 atoms", "program": "VASP 6.6.1 for the supercells and the alignment of the band edges, and our DFT code for the host's permittivities, gap in HSE06 and competing phases, with our own scripts for the search, the relaxations and the size correction", "known_error": "As it's run here, 23 levels of single acceptors were 0.20 eV from measured ones on average, or 48% of their mean depth, and mostly too deep. It gave no value for 1 more, which may be the harder ones. The tests of the method as it's run here weren't blind: the calculation, and our rules for which values count, were refined after results on those cases had been seen, though nothing was fitted to them. With earlier builds and no larger supercell, a blind test missed our pass mark on 15 acceptors, whose depths were 0.20 eV from measured ones on average (75% of the mean depth), and mostly too large. Localised holes have come out as much as 0.8 eV too deep, which for Zn in Ga₂O₃ was 108% of the measured depth. Formation energies were checked only for 8 interstitial 3d metals in Si, and were 0.43 eV (16%) from measured ones on average, and mostly too low.", "formation_energies": "They are VASP's, all raised by 0.15 eV, which is our DFT code's difference from it on single points at a charge of −1, each with its own elements. That is because VASP's PAW files here are lighter."}, "values": {"host_band_gap_in_HSE06_eV": 3.03, "stable_charges": [1, 0, -1], "transition_levels": [{"charges": "+1/0", "above_valence_band_eV": null, "below_conduction_band_eV": null}, {"charges": "0/-1", "rests_on": "the carrier's orbital in the distorted cell without it, which avoids self-interaction", "above_valence_band_eV": 0.61, "below_conduction_band_eV": 2.42, "kind": "hole localised at the defect"}], "formation_energy_with_fermi_level_at_valence_band_top_eV": {"+1": 2.13, "0": 2.16, "-1": 2.77}, "formation_energy_with_fermi_level_in_mid_gap_eV": 1.26, "growth_for_these_energies": {"favours_the_defect": "most", "chemical_potentials_from_elements_at_0_K_eV": {"Mg": -4.85, "In": -2.98}, "in_equilibrium_with": ["the phases into which the crystal would decompose, in its place", "O₂ gas at 1000 K and 1 bar", "solid In₂O₃ from the Materials Project", "solid MgO from the Materials Project"]}, "unpaired_electrons": {"+1": 0, "0": 1, "-1": 0}, "further_charges_may_be_stable": true}, "bader_charges": {"method": "Bader's partition of r²SCAN's density in our DFT code, on VASP's structures and spins, in units of e. They are usually much smaller than formal charges.", "by_the_cell's_charge": {"+1": {"guest": 1.76, "atom_that_it_replaces": 1.96, "nearest_neighbours": [{"element": "O", "count": 6, "mean_charge": -1.16, "in_the_perfect_crystal": -1.31}]}, "−1": {"guest": 1.76, "atom_that_it_replaces": 1.96, "nearest_neighbours": [{"element": "O", "count": 6, "mean_charge": -1.37, "in_the_perfect_crystal": -1.31}]}}}, "second_code": {"method": "Our DFT code repeated the stable states in r²SCAN as single points on VASP's structures and spins, with its own PAW files and its own energies of the elements. It then searched each for a lower electronic state, with the spin free and the atoms held. The structures, the band edges, any change in a larger supercell and any hydrogen-like estimate are taken from the first calculation, so those aren't checked. For a localised carrier only the closed shell at its structure was repeated, since its energy is taken from that.", "levels_above_valence_band": {"(0/−1)": {"VASP_eV": 0.61, "dft_eV": 0.6, "difference_as_percent_of_the_gap": -0.3}}, "formation_energy_from_the_elements_in_mid_gap": {"dft_eV": -0.61, "difference_as_percent": 20.2}, "search_by_charge": {"+1": "It found no state more than 0.05 eV lower.", "−1": "It found no state more than 0.05 eV lower."}}}, "HSE06": {"method": {"name": "HSE06 supercell at one k-point, with the atoms relaxed from where r²SCAN left them after a search in PBEsol, and also from where the other hybrid did, and corrected for its size, with r²SCAN's changes of energy in a larger supercell of 175 atoms", "program": "Our DFT code, after the semilocal runs in VASP 6.6.1, with our own scripts for the search, the relaxations and the size correction", "known_error": "As it's run here, 22 levels of single acceptors were 0.12 eV from measured ones on average, or 29% of their mean depth. It gave no value for 2 more, which may be the harder ones. The tests of the method as it's run here weren't blind: the calculation, and our rules for which values count, were refined after results on those cases had been seen, though nothing was fitted to them. It usually binds a localised hole less deeply than the study in r²SCAN does."}, "values": {"host_band_gap_eV": 3.06, "stable_charges": [1, -1], "transition_levels": [{"charges": "+1/-1", "above_valence_band_eV": 0.49, "below_conduction_band_eV": 2.56}], "further_charges_may_be_stable": true}}, "DD-RSH-CAM": {"method": {"name": "DD-RSH-CAM supercell at one k-point, with the atoms relaxed from where r²SCAN left them after a search in PBEsol, and corrected for its size, with r²SCAN's changes of energy in a larger supercell of 175 atoms", "program": "Our DFT code, after the semilocal runs in VASP 6.6.1, with our own scripts for the search, the relaxations and the size correction", "known_error": "As it's run here, 20 levels of single acceptors were 0.53 eV from measured ones on average, or 122% of their mean depth, and mostly too deep. We count that as a miss. It gave no value for 4 more, which may be the harder ones. The tests of the method as it's run here weren't blind: the calculation, and our rules for which values count, were refined after results on those cases had been seen, though nothing was fitted to them. Localised holes have come out over 1 eV too deep, which for Li in MgO is over 150% of the measured depth."}, "values": {"host_band_gap_eV": 4.49, "stable_charges": [1, 0, -1], "transition_levels": [{"charges": "+1/0", "above_valence_band_eV": 1.62, "below_conduction_band_eV": 2.87}, {"charges": "0/-1", "above_valence_band_eV": 1.7, "below_conduction_band_eV": 2.79}], "capture_of_a_carrier": {"charge_before": 0, "captures": "electron", "zero_phonon_line_eV": 2.79, "relaxation_energy_eV": 1.48, "mean_phonon_energy_meV": 41, "huang_rhys_factor": 35.8, "classical_barrier_to_nonradiative_capture_eV": 0.29, "emission_peak_if_radiative_eV": 1.3, "emission_width_at_300_K_eV": 0.72}, "further_charges_may_be_stable": true}}}, "formation_energy_from_the_elements_in_mid_gap": {"about": "The guest comes from its element at 0 K, and any atom that it replaces returns to its own, so no compound limits their chemical potentials. The Fermi level is in the middle of HSE06's gap, and each method has its own lowest charge there. The elements have r²SCAN's structures and magnetic orders in each method, but for weak moments and moves worth under 0.05 eV, and any change that r²SCAN found in a larger supercell is added in each. Unless it's noted otherwise, the r²SCAN and rev-vdW-DF2 values are VASP's, shifted by our DFT code's difference from it on single points in r²SCAN. The HSE06 value comes from the same code and supercells as its levels, with no dispersion forces. The rev-vdW-DF2 value comes from single points in VASP on r²SCAN's structures and spins, at each charge within 0.5 eV of the lowest in r²SCAN. HSE06's and rev-vdW-DF2's formation energies haven't been checked against measurements.", "r²SCAN": {"program": "VASP, shifted towards our DFT code", "charge": -1, "energy_eV": -0.61}, "HSE06": {"program": "our DFT code", "charge": -1, "energy_eV": -0.67, "by_charge_with_fermi_level_at_valence_band_top_eV": {"+1": -0.14}}, "rev-vdW-DF2": {"program": "VASP, shifted towards our DFT code", "charge": -1, "energy_eV": -0.96}}, "explaining_quantities": {"about": "These are for the first supercell, and the charges that came out stable, except those whose energy is only an estimate. Each functional relaxes from the last one's structure, and stops once it's predicted to gain under 8 meV more (16 in r²SCAN, after its first step), so distances may be a few hundredths of an Å off its own minimum, or still the last one's. One k-point can split bonds that should be equal, by as much as 6% for a soft centre in a narrow gap, and so a splitting of that size doesn't show a real distortion. A guest's move off its site may be false too. Orbitals are Kohn–Sham ones at the supercell's one k-point, which misses the band edges, and count from that functional's own valence-band top with no correction for the cell's charge, so they aren't transition levels. The nearest atoms needn't all be bonded.", "host_band_edges_on_r²SCAN's_structure_with_the_mean_potentials_aligned": {"r²SCAN": {"valence_band_top_eV": 0.0, "conduction_band_bottom_eV": 1.76}, "HSE06": {"valence_band_top_eV": -0.96, "conduction_band_bottom_eV": 2.07}}, "host_static_permittivity_in_r²SCAN_principal_values": [9.4, 9.4, 13.0], "r²SCAN": {"moments_and_shares": "within VASP's atomic spheres", "nearest_atoms_of_the_replaced_atom_Å": {"O": [2.18, 2.19, 2.19, 2.19, 2.19, 2.19]}, "by_charge": {"+1": {"nearest_atoms_Å": {"O": [2.0, 2.09, 2.1, 2.16, 2.16]}, "guest_off_its_site_Å": 0.25, "largest_move_of_a_host_atom_Å": 0.94, "the_cell's_moment_μB": 0, "highest_filled_orbital": {"eV": -0.02, "percent_on_the_guest": 0}, "lowest_empty_orbital": {"eV": 2.44, "percent_on_the_guest": 0}}, "0": {"nearest_atoms_Å": {"O": [2.11, 2.12, 2.14, 2.14, 2.17, 2.26]}, "guest_off_its_site_Å": 0.04, "largest_move_of_a_host_atom_Å": 0.21, "percent_of_the_trapped_carrier_on_the_guest": 0}, "-1": {"nearest_atoms_Å": {"O": [2.14, 2.14, 2.14, 2.15, 2.15, 2.16]}, "guest_off_its_site_Å": 0.0, "largest_move_of_a_host_atom_Å": 0.07, "the_cell's_moment_μB": 0, "highest_filled_orbital": {"eV": -0.14, "percent_on_the_guest": 0}, "lowest_empty_orbital": {"eV": 2.82, "percent_on_the_guest": 0}}}}, "HSE06": {"moments_and_shares": "Hirshfeld's and Voronoi's, in our DFT code", "nearest_atoms_of_the_replaced_atom_Å": {"O": [2.18, 2.18, 2.18, 2.18, 2.19, 2.19]}, "by_charge": {"+1": {"nearest_atoms_Å": {"O": [2.02, 2.09, 2.1, 2.19, 2.2]}, "guest_off_its_site_Å": 0.24, "largest_move_of_a_host_atom_Å": 0.97, "the_cell's_moment_μB": 0, "highest_filled_orbital": {"eV": 0.09, "percent_on_the_guest": 0}, "lowest_empty_orbital": {"eV": 3.86, "percent_on_the_guest": 0}}, "-1": {"nearest_atoms_Å": {"O": [2.16, 2.16, 2.16, 2.16, 2.16, 2.17]}, "guest_off_its_site_Å": 0.0, "largest_move_of_a_host_atom_Å": 0.06, "the_cell's_moment_μB": 0, "highest_filled_orbital": {"eV": -0.1, "percent_on_the_guest": 0}, "lowest_empty_orbital": {"eV": 4.14, "percent_on_the_guest": 1}}}}, "DD-RSH-CAM": {"moments_and_shares": "Hirshfeld's and Voronoi's, in our DFT code", "nearest_atoms_of_the_replaced_atom_Å": {"O": [2.18, 2.18, 2.18, 2.18, 2.19, 2.19]}, "by_charge": {"+1": {"nearest_atoms_Å": {"O": [2.02, 2.08, 2.08, 2.22, 2.22]}, "guest_off_its_site_Å": 0.23, "largest_move_of_a_host_atom_Å": 0.99, "the_cell's_moment_μB": 0, "highest_filled_orbital": {"eV": 0.29, "percent_on_the_guest": 0}, "lowest_empty_orbital": {"eV": 5.37, "percent_on_the_guest": 0}}, "0": {"nearest_atoms_Å": {"O": [1.99, 2.12, 2.12, 2.15, 2.16, 2.76]}, "guest_off_its_site_Å": 0.28, "largest_move_of_a_host_atom_Å": 0.31, "the_cell's_moment_μB": 1, "moment_on_the_guest_μB": 0.01, "highest_filled_orbital": {"eV": -0.02, "percent_on_the_guest": 0}, "lowest_empty_orbital": {"eV": 3.87, "percent_on_the_guest": 3}}, "-1": {"nearest_atoms_Å": {"O": [2.17, 2.17, 2.17, 2.18, 2.18, 2.18]}, "guest_off_its_site_Å": 0.0, "largest_move_of_a_host_atom_Å": 0.05, "the_cell's_moment_μB": 0, "highest_filled_orbital": {"eV": 0.03, "percent_on_the_guest": 0}, "lowest_empty_orbital": {"eV": 5.62, "percent_on_the_guest": 1}}}}}, "structure": {"host": {"relaxed_in": "r²SCAN", "relaxed_by": "our DFT code", "cell": {"a": 3.311, "c": 25.765}, "sites": [["Zn", "3a", 0, 0, 0], ["In", "3a", 0, 0, 0.2157], ["Ga", "3a", 0, 0, 0.4317], ["O", "3a", 0, 0, 0.0977], ["O", "3a", 0, 0, 0.3553], ["O", "3a", 0, 0, 0.5074], ["O", "3a", 0, 0, 0.9235]], "starting_structure": "a calculated one from the Materials Project"}, "defect_in_r²SCAN": {"supercell_vectors_Å": [[-4.966, -8.601, 0.0], [4.966, -8.601, 0.0], [-1.655, -4.779, 8.588]], "the_16_nearest_atoms_from_the_guest_by_charge_Å": {"+1": [["O", -0.13, 1.82, -0.81], ["O", 1.52, -1.01, -0.84], ["O", -0.68, -1.29, 1.5], ["O", -1.46, 0.04, 1.51], ["O", -1.72, -0.96, -0.89], ["O", 1.54, 0.88, 1.24], ["O", -0.08, -0.05, -2.84], ["In", 3.19, -0.04, 0.22], ["In", 1.56, 2.79, 0.27], ["Ga", -0.1, 1.85, -2.77], ["In", 1.66, -2.92, 0.05], ["In", -1.71, 2.9, 0.08], ["Ga", 1.57, -1.0, -2.81], ["In", -1.8, -2.86, 0.16], ["In", -3.4, -0.13, 0.17], ["Ga", -1.74, -1.01, -2.8]], "0": [["O", -1.62, 0.91, 1.01], ["O", 1.62, 0.9, 1.02], ["O", 1.57, -0.99, -1.06], ["O", -1.58, -0.99, -1.06], ["O", 0.03, 1.86, -1.12], ["O", -0.01, -1.92, 1.2], ["O", 0.0, -0.03, -3.14], ["In", 1.63, 2.8, 0.03], ["In", -1.63, 2.81, -0.04], ["In", 3.26, -0.03, -0.04], ["In", -3.27, -0.03, -0.03], ["In", 1.65, -2.88, 0.0], ["In", -1.65, -2.88, 0.01], ["Zn", -1.66, 0.93, 2.95], ["Zn", 1.66, 0.93, 2.96], ["Ga", -0.02, 1.86, -3.01]], "-1": [["O", 0.0, -1.87, 1.04], ["O", 1.62, 0.93, 1.04], ["O", -1.62, 0.94, 1.04], ["O", 0.0, 1.86, -1.07], ["O", -1.61, -0.93, -1.07], ["O", 1.62, -0.94, -1.07], ["O", 0.01, 0.0, -3.12], ["In", -3.27, 0.0, -0.01], ["In", -1.63, 2.83, -0.01], ["In", -1.63, -2.84, 0.0], ["In", 1.64, 2.83, 0.0], ["In", 1.63, -2.83, 0.0], ["In", 3.27, 0.0, 0.0], ["Zn", -1.64, 0.95, 2.98], ["Zn", 1.64, 0.95, 2.98], ["Zn", 0.0, -1.9, 2.99]]}}}, "notes": {"on all the methods": ["Charges from +1 to −1 were calculated, in a supercell of 63 atoms whose images lie 9.9 Å apart. There, at one mean-value k-point, away from Γ, VASP relaxed 32 defect structures with PBEsol, and then, with r²SCAN, the best at each charge that the defect held. A relaxation stops, often at its first step in the second functional, once it is predicted to gain under 4 meV more in the first or 8 meV in the second (16 after its first step), and that gain is counted. One that runs out of steps may have up to 50 meV left. The size correction (after Kumagai and Oba) uses a static permittivity of 9.4 to 13.0 by axis. Of the structures in PBEsol, 16 began from random distortions, at charges of +1 and −1, and twelve of these came to no usable end. Where PBEsol left other forms near the best there, the lowest few were relaxed in r²SCAN too. That stage found no clearly lower state that is counted.", "The search didn't go past a charge of +1, at which two O are bonded to each other. Such a state can often take a further hole, so a higher charge may be stable.", "This Mg has no valence electron left to give once the defect's charge is −1, so at +1 the further holes are on the host's atoms.", "Only the nearest neighbours are listed, so longer bonds may be left out.", "Every value leaves out spin–orbit coupling, which in r²SCAN narrows the host's gap by 0.02 eV (1%).", "The host was relaxed with its symmetry kept. On a coarser k-mesh that both codes took, VASP's gap with the supercell's PAW files differs from our DFT code's in HSE06 by −0.051 eV (−1.7%), and in DD-RSH-CAM by −0.065 eV (−1.5%). The conduction-band bottom is set by our DFT code's gap, so depths below it from VASP's cells would change by as much against VASP's own.", "DD-RSH-CAM's share of exact exchange comes from the electronic permittivity in r²SCAN, and wasn't made self-consistent. Fitted to the screening in the random-phase approximation on r²SCAN's bands, its inverse range is 1.45 Å⁻¹.", "The search can still miss a lower structure. In 91 settled defects of a random sample, twelve further random starting structures at each charge that they held lowered the least energy at some Fermi level by over 0.1 eV in 11, in r²SCAN's first supercell. The median of those falls was 0.4 eV (17% of the gap), and the largest 1.9 eV. Counting unstable charges too, 27 of 424 states fell by over 0.1 eV. This record's values include no such further random structures.", "To scale any error here, 0.1 eV is 3.3% of this crystal's gap in HSE06. The tests and other runs of ours that the methods' notes cite mostly used earlier builds of the programs."], "on r²SCAN": ["Aligned by the mean electrostatic potential, HSE06's valence-band top lies 0.96 eV below r²SCAN's, and its conduction-band bottom 0.32 eV above r²SCAN's, whose gap is 1.76 eV with the supercell's settings. Unless it is said below, a deep level stays put while those edges move, so its depth changes by that edge's shift.", "With r²SCAN, VASP also relaxed the states that are stable or nearly so in a larger supercell, of 175 atoms whose images lie 12.8 Å apart, and corrected them likewise. That changed their energies by −0.10 eV at +1, +0.08 eV at 0 with the hole trapped and 0.00 eV at −1. The results include those changes, while the structures and the relaxation that follows a capture are the first cell's. Any other charge takes the change of the nearest one that was repeated without a trapped carrier. Counting from the valence-band top, the first cell alone gave (0/−1) at 0.69 eV.", "The level (+1/0) isn't settled, since if the localised hole comes out too deep, it comes out too near the valence band. The crossing (+1/−1) doesn't depend on that, and lies 0.32 eV above the valence-band top. At the level (0/−1) the hole is localised on and around one Zn (one with 4 O neighbours). Its energy is taken from the orbital that it empties, in the distorted cell with that orbital filled, since r²SCAN would spread it out, and moves with the valence-band top from r²SCAN to HSE06.", "At a charge of −1, it has 6 O at 2.14 Å, where In had 6 O at 2.19 Å. At a charge of +1, it has 6 O at 2.00 to 2.16 Å, where In had 6 O at 2.19 Å, and lies 0.3 Å off the site, and 2 O atoms have moved 0.9 Å off their sites, and two O have formed a bond of 1.54 Å. At a charge of 0 the defect has the localised hole. 28% of its orbital is on one Zn, with 49% in all on four O nearby.", "These energies put the crystal 22 meV per atom above its competing phases of other formulas, which is within the functional's error, so it is taken as level with them, which narrows the chemical potentials' range or fixes them.", "The following capture's numbers are only for information, and aren't settled, since the carrier is loosely trapped, and in an earlier test in GaN such a one's emission came out 0.8 eV too low, or 23% of its gap. At a charge of 0 the defect can capture an electron from the conduction-band bottom, which frees 2.42 eV. The atoms then move, by 2.3 amu^½ Å in mass-weighted distance, and give 0.79 eV to phonons, so the emission peaks at 1.63 eV. Of that relaxation, 0.33 eV is the correction for the cell's size, mostly for the ions' polarisation beyond it. The motion and its forces are only those within the cell. By the forces that set off that motion, the phonons' mean energy is 54 meV, and so the Huang–Rhys factor is 15. That makes the band 0.48 eV wide at half its height in the cold, and 0.55 eV at 300 K. The two states' parabolas cross 0.85 eV up, which is the classical barrier to capture without light. Any error in HSE06's gap passes into these energies.", "By this method a hole also traps itself in the perfect crystal, by perhaps 0.25 eV, so no more than the rest of its depth binds it to the defect.", "These numbers aren't settled, and are only for information. Counted from the valence-band top, the runs put the level (+1/0) at 0.03 eV.", "O₂ is taken as no richer than at 1000 K and 1 bar, and all else is at 0 K. With the Fermi level less than 0.26 eV below the conduction-band bottom its energy is below zero, so it would form until it had pushed the Fermi level back.", "In GaN, two holes that spread as far over their neighbours as this one still came out about 0.2 eV too deep, or 6% of its gap, in the larger supercell. The charge 0 is stable by only 0.29 eV, which is within this method's error, so it may not be stable at all. HSE06 often makes so wide a gap too narrow, by a few tenths of an eV or, in the widest, by over 2 eV, so levels may lie further from one edge or both than is given, and one just inside the true gap may be missed. The edges' error also passes into the formation energies of charged states, and of those with a shallow or localised carrier.", "The chemical potentials rest on energies at 0 K in r²SCAN, by our DFT code, of the elements, the host and any competing phases, each relaxed within its symmetry and searched for lower magnetic states in small cells. Those phases were picked from lists of known and predicted crystals by earlier calculations and learned potentials' estimates, so one may have been missed. Unmeasured cells that seem to be only the host with a little of the guest weren't counted.", "Between the charges +1 and −1 this Mg's Bader charge changes by only 0.01 e, so the carriers that make that difference probably lie mostly on the host's atoms."], "on HSE06": ["Our DFT code then relaxed the perfect cell and four of the defect's structures in HSE06, on the same lattice. The perfect cell's atoms moved by up to 0.01 Å, which gained 0.02 eV, and the defect's structures were given the same moves beforehand. The valence-band top and the gap of 3.06 eV are HSE06's by our DFT code for the crystal's own cell, whose atoms were relaxed likewise, but on a k-mesh and with its symmetry kept. That widened the gap by 0.03 eV.", "At each structure's end our DFT code searched for a lower electronic state, with the net spin free. The atoms were held in that search, so it can miss a state that is lower only once they have moved. For the states that count it found none more than 0.03 eV lower.", "At a charge of 0 the defect was also relaxed from the structure and spin that it has in DD-RSH-CAM, which gave the state that counts, whose gain on relaxing is from there.", "With r²SCAN, VASP also relaxed the states that are stable or nearly so in a larger supercell, of 175 atoms whose images lie 12.8 Å apart, and corrected them likewise. That changed their energies by −0.10 eV at +1, +0.08 eV at 0 and 0.00 eV at −1. HSE06 wasn't run in that cell, and its energies at those charges are given the same changes. Any other charge takes the change of the nearest one that was repeated without a trapped carrier. Where its own hole is spread and not trapped, that state takes the change of the one without it.", "As the Fermi level rises through the gap, the defect's charge goes from +1 to −1. (+1/−1) lies 0.49 eV above the valence-band top and 2.56 eV below the conduction-band bottom. It takes more than one electron at once (negative U), and there the charge 0 lies 0.23 eV higher.", "Counting from the valence-band top, the study from r²SCAN's energies, in HSE06's gap of 3.03 eV on r²SCAN's structure, has (+1/0) unsettled at 0.03 eV; (0/−1) at 0.61 eV. That study's energy at a charge of 0 isn't plain r²SCAN's, whose self-interaction tends to spread a carrier. The trapped hole's energy is taken from its orbital, as calculated in the same structure without that carrier.", "At a charge of −1, it has 6 O at 2.16 Å, where In had 6 O at 2.18 Å.", "The defect's own relaxation in HSE06 gained 0.06 eV at +1, 0.02 eV at 0 and 0.03 eV at −1. With self-interaction taken out, the study in r²SCAN traps a hole 0.61 eV from the valence-band top, at a charge of 0. Methods can differ by half an eV or more on such a carrier, even on one structure.", "The following capture's numbers are only for information, and aren't settled, since one of its two states isn't counted as stable. At a charge of 0 the defect can capture an electron from the conduction-band bottom, which frees 2.79 eV. The atoms then move, by 3.4 amu^½ Å in mass-weighted distance, and give 1.28 eV to phonons, so the emission peaks at 1.51 eV. Of that relaxation, 0.31 eV is the correction for the cell's size, mostly for the ions' polarisation beyond it. The motion and its forces are only those within the cell. By the forces that set off that motion, the phonons' mean energy is 40 meV, and so the Huang–Rhys factor is 32. That makes the band 0.53 eV wide at half its height in the cold, and 0.66 eV at 300 K. The two states' parabolas cross 0.45 eV up, which is the classical barrier to capture without light. Any error in HSE06's gap passes into these energies. This capture is at the level (0/−1), 0.27 eV above the valence-band top and 2.79 eV below the conduction-band bottom. That isn't among the levels above, since the state at a charge of 0 misses being stable by 0.23 eV where it comes nearest. In that state, with one unpaired electron and 81% of the atoms' spin on one O, it has 5 O at 2.00 to 2.15 Å, where In had 6 O at 2.18 Å (of which 1 O is now 2.71 Å away), and lies 0.3 Å off the site.", "HSE06 often makes so wide a gap too narrow, by a few tenths of an eV or, in the widest, by over 2 eV, so levels may lie further from one edge or both than is given, and one just inside the true gap may be missed."], "on DD-RSH-CAM": ["Our DFT code then relaxed the perfect cell and three of the defect's structures in DD-RSH-CAM, on the same lattice. The perfect cell's atoms moved by up to 0.02 Å, which gained 0.06 eV, and the defect's structures were given the same moves beforehand. The valence-band top and the gap of 4.49 eV are DD-RSH-CAM's by our DFT code for the crystal's own cell, whose atoms were relaxed likewise, but on a k-mesh and with its symmetry kept. That widened the gap by 0.06 eV. DD-RSH-CAM's share of exact exchange falls from 100% at short range to 24% at long range, which is the inverse of the crystal's electronic permittivity, and is half way between at 0.3 Å.", "At each structure's end our DFT code searched for a lower electronic state, with the net spin free. The atoms were held in that search, so it can miss a state that is lower only once they have moved. For the states that count it found none more than 0.03 eV lower.", "With r²SCAN, VASP also relaxed the states that are stable or nearly so in a larger supercell, of 175 atoms whose images lie 12.8 Å apart, and corrected them likewise. That changed their energies by −0.10 eV at +1, +0.08 eV at 0 and 0.00 eV at −1. DD-RSH-CAM wasn't run in that cell, and its energies at those charges are given the same changes. Any other charge takes the change of the nearest one that was repeated without a trapped carrier. Where its own hole is spread and not trapped, that state takes the change of the one without it.", "As the Fermi level rises through the gap, the defect's charge goes from +1 to 0, then −1. (+1/0) lies 1.62 eV above the valence-band top and 2.87 eV below the conduction-band bottom. (0/−1) lies 1.70 eV above the valence-band top and 2.79 eV below the conduction-band bottom.", "Counting from the valence-band top, the study from r²SCAN's energies, in HSE06's gap of 3.0 eV, has (+1/0) unsettled at 0.03 eV; (0/−1) at 0.61 eV. That puts (0/−1) 2.42 eV below HSE06's conduction-band bottom. That study's energy at a charge of 0 isn't plain r²SCAN's, whose self-interaction tends to spread a carrier. The trapped hole's energy is taken from its orbital, as calculated in the same structure without that carrier.", "At a charge of −1, it has 6 O at 2.17 Å, where In had 6 O at 2.18 Å. At a charge of 0, with one unpaired electron and 90% of the atoms' spin on one O, it has 5 O at 1.99 to 2.16 Å, where In had 6 O at 2.18 Å (of which 1 O is now 2.76 Å away), and lies 0.3 Å off the site.", "The defect's own relaxation in DD-RSH-CAM gained 0.10 eV at +1, 0.68 eV at 0 and 0.04 eV at −1. With self-interaction taken out, the study in r²SCAN traps a hole 0.61 eV from the valence-band top, at a charge of 0. Methods can differ by half an eV or more on such a carrier, even on one structure.", "At a charge of 0 the defect can capture an electron from the conduction-band bottom, which frees 2.79 eV. The atoms then move, by 3.7 amu^½ Å in mass-weighted distance, and give 1.48 eV to phonons, so the emission peaks at 1.30 eV. Of that relaxation, 0.32 eV is the correction for the cell's size, mostly for the ions' polarisation beyond it. The motion and its forces are only those within the cell. By the forces that set off that motion, the phonons' mean energy is 41 meV, and so the Huang–Rhys factor is 36. That makes the band 0.58 eV wide at half its height in the cold, and 0.72 eV at 300 K. The two states' parabolas cross 0.29 eV up, which is the classical barrier to capture without light. Any error in DD-RSH-CAM's gap passes into these energies. Stiff modes rule the phonons' mean energy, so the Huang–Rhys factor is a lower bound. This hybrid's light, as it's calculated here, wasn't checked against measurement.", "The charge 0 is stable by only 0.04 eV, which is within this method's error, so it may not be stable at all. In the study in r²SCAN, the last hole at a charge of +1 is bound hardly more deeply, if at all, than one that traps itself in the perfect crystal, which gains perhaps 0.25 eV with its self-interaction avoided. So it may belong or pass to the host, and that charge may not be stable. In our tests on oxides of Zn, Cd or main-group metals, DD-RSH-CAM's gap was usually wider than the measured one, in nine of them by 0.7 eV on average. So this gap may be too wide, and levels may lie nearer one edge or both than is given.", "The search can miss holes that are trapped on separate anions, and the hybrid was given a further start for them only where its notes say so, on one choice of atoms. So a state with several holes may lie lower than any here, by some tenths of an eV or more, which would move or add levels on the valence band's side."]}, "run_times": ["HSE06 single point, with a search for lower states, in our DFT code (63 atoms): 171 s on 8 vCPUs (AMD EPYC).", "HSE06 relaxation, with a search for lower states, in our DFT code (63 atoms): 124 s on 8 vCPUs (AMD EPYC).", "HSE06 band edges of the host in our DFT code (7 atoms): 11 s on 16 vCPUs (AMD EPYC).", "HSE06 relaxation of the host's own cell in our DFT code (7 atoms): 36 s on 8 vCPUs (AMD EPYC).", "HSE06 band edges of the host in our DFT code (7 atoms): 19 s on 8 vCPUs (AMD EPYC).", "HSE06 relaxation, with a search for lower states, in our DFT code, 4 runs (63 atoms): 15 to 31 s each on one H200.", "DD-RSH-CAM single point, with a search for lower states, in our DFT code (63 atoms): 296 s on 8 vCPUs (AMD EPYC).", "DD-RSH-CAM relaxation, with a search for lower states, in our DFT code (63 atoms): 214 s on 8 vCPUs (AMD EPYC).", "DD-RSH-CAM band edges of the host in our DFT code (7 atoms): 19 s on 16 vCPUs (AMD EPYC).", "DD-RSH-CAM relaxation of the host's own cell in our DFT code (7 atoms): 60 s on 8 vCPUs (AMD EPYC).", "DD-RSH-CAM band edges of the host in our DFT code (7 atoms): 63 s on 8 vCPUs (Intel Xeon).", "DD-RSH-CAM relaxation, with a search for lower states, in our DFT code, 2 runs (63 atoms): 22 to 24 s each on one H100.", "DD-RSH-CAM relaxation, with a search for lower states, in our DFT code (63 atoms): 56 s on one H200.", "HSE06 single point, with a search for lower states, in our DFT code (63 atoms): 14 s on one H200.", "DD-RSH-CAM single point, with a search for lower states, in our DFT code (63 atoms): 12 s on one H200.", "HSE06 single point of a reference in our DFT code, 2 runs (1 to 2 atoms): 24 to 26 s each on 8 vCPUs (AMD EPYC).", "r²SCAN single point, with a search for lower states, in our DFT code, 4 runs (63 atoms): 30 to 46 s each on 8 vCPUs (AMD EPYC).", "r²SCAN single point of a reference in our DFT code, 2 runs (1 to 2 atoms): 4 s each on 8 vCPUs (AMD EPYC)."]}